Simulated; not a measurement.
{"material": "amorphous Al₃₉Zn₃₄Sn₂₇ oxide", "family": "amorphous oxide semiconductors", "design": {"base": "Sn", "second": "Al", "second_percent": 39, "third": "Zn", "third_percent": 34, "fourth": null, "fourth_percent": 0}, "nominal_atomic_percent": {"Al": 15.82, "O": 59.43, "Sn": 10.95, "Zn": 13.79}, "method": "The learned potential PET-MAD-S 1.6 cooled 6 melts of about 101 atoms (starting temperature 3200 to 3800 K) at 70 to 84 K/ps, with its pressure corrected to DFT's, to 45% of their starting temperature, and then to 300 K in a few ps. r²SCAN+rVV10 then relaxed each glass's atoms and volume at 0 K. Springs kept the hot anions from pairing. So fast a quench leaves more disorder than a real glass has, and the composition may really crystallise or unmix. VASP then calculated the cells in r²SCAN+rVV10 at one k-point, without spin. A cell counts as relaxed if no force is over 0.15 eV/Å. A learned potential proposes how the ions follow a strain or a field, and directions in which it slides are pinned. That can leave one cell's modulus a fifth too high. The moduli are Voigt's averages, an upper bound. Neighbours are counted within 1.32 times the cation's usual distance to its three nearest anions, and their means are over the cations. The mean bond length averages each kind of bond's median. The formation energy is from the elements' crystals and molecules, whose runs had their own cutoff and k-meshes, with no correction. The electrons' responses are plain r²SCAN's. The spectrum is of independent electrons on a finer mesh, with the empty bands raised by HSE06's shift. Tauc's line is fitted where α is 30,000 to 200,000 per cm, and no gap is given where it ends well below the cells' lowest transitions. The index is at 633 nm, from ε∞ in a finite field, with that spectrum's dispersion.", "check_against_measurements": {"summary": "Against measurements on dense films and bulk glasses of oxides and oxynitrides, this method's mean error, and its root-mean-square error in a change, were: density 1% low and 5% (45 cases); Young's modulus 18% low and 21% (29 cases); index 1% high and 3% (34 cases); dielectric constant κ 3% low and 37% (76 cases); Tauc gap 13% low and 23% (31 cases, and 1 with no value). Over amorphous materials of all sorts, they were 1% high and 2% for 50 bond lengths, and 1% high and 13% for 53 coordination numbers. No formation energy or thermal conductivity was compared.", "properties": {"density": {"bar": "met", "least_change_taken_as_resolved": "12%"}, "Young's modulus": {"bar": "missed, with an error in a change of 21% (23% among films), against a bar of 11% and 64% for predicting no change", "least_change_taken_as_resolved": "26%"}, "refractive index": {"bar": "missed, with an error in a change of 4.1% among films, against a bar of 3.5% and 19% for predicting no change", "least_change_taken_as_resolved": "7%"}, "dielectric constant κ": {"bar": "missed, with an error in a change of 37% (45% among films), against a bar of 15% and 90% for predicting no change", "least_change_taken_as_resolved": "57%"}, "mean bond length": {"bar": "missed, with an error in a change of 2.7% among films, against a bar of 2% and 22% for predicting no change", "least_change_taken_as_resolved": "4%"}, "mean coordination number": {"bar": "missed, with an error in a change of 13% (15% among films), against a bar of 10% and 69% for predicting no change", "least_change_taken_as_resolved": "17%"}}}, "density_g_per_cm3": {"mean": 5.125, "standard_error": 0.021, "cells": 6}, "youngs_modulus_gpa": {"mean": 129.287, "standard_error": 4.152, "cells": 6}, "refractive_index": {"mean": 1.9, "standard_error": 0.009, "cells": 4}, "static_dielectric_constant": {"mean": 11.813, "standard_error": 0.501, "cells": 4}, "tauc_gap_ev": {"mean": 3.09, "standard_error": 0.05, "cells": 4}, "mean_coordination": {"mean": 4.878, "standard_error": 0.035, "cells": 6}, "mean_bond_length_angstrom": {"mean": 1.953, "standard_error": 0.002, "cells": 6}, "formation_energy_ev_per_atom": {"mean": -2.275, "standard_error": 0.004, "cells": 6}, "reuss_lower_bound_on_youngs_modulus_gpa": 118.776, "neighbours": {"Al": {"O": {"number": 4.562, "median_distance_angstrom": 1.808}}, "O": {"Al": {"number": 1.217, "median_distance_angstrom": 1.808}, "Sn": {"number": 1.058, "median_distance_angstrom": 2.06}, "Zn": {"number": 1.058, "median_distance_angstrom": 2.011}}, "Sn": {"O": {"number": 5.773, "median_distance_angstrom": 2.06}}, "Zn": {"O": {"number": 4.536, "median_distance_angstrom": 2.011}}}, "spectrum": {"note": "Near and below the gap it includes the defect states that so fast a quench leaves.", "photon_energy_ev": [2.1, 2.6, 3.1, 3.6, 4.1, 4.6, 5.1, 5.6, 6.1], "epsilon_2": [0.0, 0.0, 0.012, 0.098, 0.304, 0.583, 0.874, 1.113, 1.334]}, "notes_on_the_results": {"remarks": ["HSE06's highest filled and lowest empty levels at Γ, which may be a defect's, lie 2.82, 3.08, 3.02, 2.97 eV apart in the cells. It puts the six levels on each side of the gap 1.20 eV further apart, on average, than r²SCAN does.", "Tauc's line is fitted to the cells' mean r²SCAN spectrum of independent electrons, raised by that much, where α is 30,000 to 200,000 cm⁻¹. α first reaches 10,000 cm⁻¹ at 3.65 eV and 100,000 cm⁻¹ at 5.05 eV.", "The cells' own indices are 1.921, 1.883, 1.907, 1.888, and those cells' mean density is 5.124 g/cm³."]}, "run_times": ["melt and quench on the learned potential PET-MAD-S 1.6 (with VASP's single points, to correct its pressure), 6 runs (101 atoms): 1,670 to 3,248 s each on 16 vCPUs (AMD EPYC, Intel Xeon).", "r²SCAN+rVV10 relaxation in VASP, 6 runs (101 atoms): 660 to 1,928 s each on 16 vCPUs (AMD EPYC, Intel Xeon).", "r²SCAN response to a field in VASP, 4 runs (101 atoms): 1,326 to 1,998 s each on 16 vCPUs (AMD EPYC, Intel Xeon).", "r²SCAN+rVV10 force constants in VASP, 4 runs (101 atoms): 907 to 1,889 s each on 16 vCPUs (AMD EPYC, Intel Xeon).", "r²SCAN+rVV10 elastic constants in VASP, 6 runs (101 atoms): 1,889 to 2,779 s each on 16 vCPUs (AMD EPYC).", "HSE06 levels in VASP, 4 runs (101 atoms): 178 to 289 s each on 16 vCPUs (AMD EPYC, Intel Xeon).", "r²SCAN optical spectrum in VASP, 4 runs (101 atoms): 1,000 to 1,345 s each on 16 vCPUs (AMD EPYC)."]}